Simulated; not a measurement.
{"formula": "Cs2S", "space_group": "Pnma", "property": "Seebeck coefficient against doping and temperature", "of": {"carriers": "holes"}, "method": {"name": "Boltzmann equation at a constant relaxation time, on r²SCAN's bands with spin–orbit coupling and without rVV10", "program": "The DFT code and BoltzTraP2 26.3.1", "known_error": "In our only tests with gaps over 1 eV in r²SCAN, on three oxides and TiCoSb, whose gaps reach 2.2 eV, it fell short of all 14 measured coefficients, typically by a third. Our checks add no k-points between the lines that a note describes, so a value can occasionally be off by several times what they show, above all where many bands cross near an edge, as in a supercell."}, "notes": ["Each mass is that of one parabolic band with as many holes and the same conductivity or Seebeck coefficient.", "The values without an axis are for grains of all orientations side by side.", "While one sign of carrier conducts, the coefficient depends on how the relaxation time changes with energy, and not on its length. The second set of values has scattering in proportion to the density of states, which in doped crystals missed measurements by more, nearly always falling short, and sometimes had the wrong sign.", "Doping only moves the Fermi level in the static crystal's bands, which is crude at 10²¹ per cm³. Phonon drag and polarons are left out, and whether the crystal can be so doped or so heated isn't calculated.", "The remaining notes are on the crystal's structure and ground state.", "The gap in r²SCAN+rVV10 is typically 20 to 30% too narrow, by our tests."], "caution": "Some of these results are doubtful; see the notes after them.", "structure": {"cell": {"a": 8.416, "b": 5.356, "c": 10.377}, "sites": [["Cs", "4c", 0.0268, 0.25, 0.1769], ["Cs", "4c", 0.1495, 0.25, 0.5731], ["S", "4c", 0.2419, 0.25, 0.8897]], "relaxed_in": "r²SCAN+rVV10", "starting_structure": "a measured one from the Crystallography Open Database"}, "values": {"net_doping_per_cm3": [1e+18, 1e+19, 1e+20, 1e+21], "seebeck_coefficient_microvolt_per_K": {"300 K": [667, 469, 278, 121], "600 K": [770, 572, 374, 185], "900 K": [818, 620, 422, 226]}, "seebeck_coefficient_with_scattering_by_density_of_states_microvolt_per_K": {"300 K": [579, 381, 191, 41], "600 K": [690, 492, 295, 110], "900 K": [752, 554, 356, 163]}, "seebeck_coefficient_by_axis_microvolt_per_K": {"a": {"300 K": [636, 439, 249, 111], "600 K": [764, 566, 370, 189], "900 K": [826, 628, 430, 238]}, "b": {"300 K": [673, 476, 285, 125], "600 K": [777, 578, 381, 192], "900 K": [825, 626, 428, 233]}, "c": {"300 K": [672, 475, 283, 119], "600 K": [764, 566, 368, 176], "900 K": [806, 608, 410, 213]}}, "conductivity_over_relaxation_time_1e18_per_ohm_m_s": {"300 K": [0.012, 0.12, 1.2, 9.3], "600 K": [0.0071, 0.071, 0.69, 6.0], "900 K": [0.0045, 0.045, 0.45, 4.1]}, "conductivity_over_relaxation_time_by_axis_1e18_per_ohm_m_s": {"a": {"300 K": [0.0058, 0.058, 0.54, 3.5], "600 K": [0.003, 0.029, 0.29, 2.4], "900 K": [0.0019, 0.019, 0.19, 1.7]}, "b": {"300 K": [0.016, 0.16, 1.5, 13], "600 K": [0.0098, 0.098, 0.96, 8.5], "900 K": [0.0065, 0.065, 0.64, 5.9]}, "c": {"300 K": [0.014, 0.14, 1.4, 12], "600 K": [0.0085, 0.084, 0.83, 7.1], "900 K": [0.0052, 0.052, 0.51, 4.6]}}, "fermi_level_below_the_valence_band_top_eV": {"300 K": [-0.13, -0.07, -0.01, 0.07], "600 K": [-0.35, -0.23, -0.11, 0.02], "900 K": [-0.59, -0.41, -0.23, -0.04]}, "conductivity_mass_in_electron_masses": {"300 K": [2.4, 2.4, 2.4, 3.0], "600 K": [4.0, 4.0, 4.1, 4.7], "900 K": [6.2, 6.2, 6.3, 6.9]}, "seebeck_mass_in_electron_masses": {"300 K": [3.8, 3.8, 4.0, 4.5], "600 K": [4.3, 4.3, 4.3, 4.2], "900 K": [4.1, 4.1, 4.1, 4.0]}, "highest_power_factor_over_relaxation_time_1e10_W_per_m_K2_s": {"300 K": 14, "600 K": 21, "900 K": 21}, "doping_at_that_power_factor_per_cm3": {"300 K": 7e+20, "600 K": 1e+21, "900 K": 1e+21}, "seebeck_coefficient_at_that_power_factor_microvolt_per_K": {"300 K": 144, "600 K": 185, "900 K": 226}, "gap_of_these_bands_eV": 2.87}, "ground_state": {"method": "r²SCAN+rVV10", "program": "dft", "energy_above_hull_meV_per_atom": 0, "magnetic_order": "none"}, "notes_on_the_results": {"notes": ["The bands have a gap of 2.87 eV, against a gap of 2.87 eV without spin–orbit coupling.", "Within 0.3 eV of their top, the valence bands have maxima at a point near k = (0, 0.43, 0) (one valley), at Γ (one valley, 0.05 eV lower), at the zone-boundary point k = (0.5, 0.5, 0) (one valley, shared by 2 bands, 0.10 eV lower), at Γ (one valley, 0.12 eV lower) and further off at other points. Here k is in the reciprocal axes of the conventional cell. Valleys with a barrier of under 15 meV between them count as one. Where two bands cross, the interpolation can make the crossing look like a valley.", "The sums count the calculated bands' states within 1.2 eV of the band edges, with BoltzTraP2's limit on the Fermi function's argument (fd._FD_XMAX) set to 60. For the second set, our script finds the mean squared velocity at each energy in bins of 0.005 meV, on up to eight randomly shifted k-meshes.", "BoltzTraP2 interpolated the bands from 343 k-points that symmetry leaves distinct, and misses further points near the edges by about 2 meV. The crystal's lattice planes lie up to 10.4 Å apart, so each k-point near a band edge was put on a line of 12 across the zone, at right angles to those planes. As a check, the sums were repeated with lines of half as many, and with a Fourier series that is smoother from one line to the next, each time with other random shifts. That changes the given tables of Seebeck coefficients and conductivities by 2% or less, with a coefficient's size taken as at least 86 μV/K and at most 500.", "The highest power factor is sought among the dopings of 10¹⁷ to 10²¹ per cm³ that give the coefficient the carriers' own sign, and leave the Fermi level within 0.5 eV of the gap. At 600 and 900 K it is still rising at one of those limits."]}, "run_times": {"this_property": ["r²SCAN single point, 2 runs (12 atoms): 10 s (24 k-points) and 14 s (90 k-points) on 4 vCPUs (AMD EPYC).", "r²SCAN single point with band energies (12 atoms, 24 k-points, bands at 59 k-points): 10 s on 16 vCPUs (AMD EPYC).", "r²SCAN single point with band energies, 2 runs (12 atoms, 24 k-points): 9 s (bands at 7 k-points) and 13 s (bands at 14 k-points) on 4 vCPUs (AMD EPYC).", "r²SCAN+SOC single point with band energies, 3 runs (12 atoms, 24 k-points): from 17 s (bands at 24 k-points) to 45 s (bands at 90 k-points) on 16 vCPUs (AMD EPYC), summing to 84 s.", "r²SCAN+SOC single point with band energies (12 atoms, 24 k-points, bands at 238 k-points): 5.7 min on 16 vCPUs (Intel Xeon).", "BoltzTraP2, band interpolation and Boltzmann transport, 3 runs (12 atoms, 19 bands): from 16 s (230 irreducible k-points) to 37 s (343 irreducible k-points) on 4 vCPUs (AMD EPYC), summing to 69 s.", "BoltzTraP2, band interpolation and search for valleys (12 atoms, 19 bands, 111 irreducible k-points): 2 s on 4 vCPUs (AMD EPYC).", "Together these used 2.1 vCPU-hours."]}}